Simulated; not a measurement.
{"material": "amorphous BaCaO₂ on GaN", "family": "amorphous insulators on GaN and silicon carbide", "design": {"channel": "GaN", "host": "Ca", "guest": "Ba", "share": 0.5, "nitrogen": 0}, "what": "one periodic stack of amorphous BaCaO₂ and GaN(0001), with two interfaces", "formula": "Ba26Ca26Ga120H18N120O61", "method": "Quenched from the melt with the learned potential PET-MAD, and partly relaxed in r²SCAN with the channel's inner planes held. The barriers use this stack's line-up, HSE06 edges for the channel, and dielectric-dependent PBE0 edges for the vibrating glass. The channel is two mirrored halves, whose backs are capped with hydrogen and face each other across a gap.", "check_against_measurements": {"summary": "Barriers for holes were compared with 18 photoemission values from three groups, mostly of simple oxides on GaN. A change of insulator within one group's values was 0.63 eV off, against 1.03 eV for predicting no change, but among the metal oxides alone it was hardly better than predicting no change. Barriers for electrons failed the same check (1.6 eV off, no better than no change), and oxynitrides, the interface's own dipole and the other properties are unchecked.", "properties": {"barrier for holes": {"bar": "missed, with an error in a change of 0.63 eV, where 0.5 was allowed and predicting no change gives 1.03", "least_change_taken_as_resolved": "0.65 eV"}}, "failed": {"barrier for electrons": "an error in a change of 1.63 eV, against a bar of 0.50 and 1.60 for predicting no change"}}, "known_limit": "Against 12 measured cases on GaN and SiC, ten of this method's conduction edges were within about 0.8 eV, as often high as low. MgO's was about 3 eV too low, and that of an oxide of Al and Ti 1.5 eV too high. So a change in the barrier for electrons between insulators was no better than predicting none.", "caveats": ["By our own rule, a cell is partly crystallised if its cations' strongest Bragg peak is over half a perfect crystal's. Glassy ones have 0.15 to 0.4 of it, and some lie between.", "The hybrid's gaps of these glasses can miss those of real films by about 2 eV either way. Silica's is 9.9 eV against a measured 8.9 (Afanas'ev and Stesmans, 2000), and MgO's barriers on GaN are 2.3 eV for holes and 0.1 for electrons, against a measured 1.2 and 2.8 (Supardan and colleagues, 2019)."], "quench_ps": 13.8, "partly_crystallised": false, "strongest_bragg_peak_of_the_cations": 0.245, "barriers_ev": {"electrons": 0.711, "holes": 0.193}, "r2scan_gap_at_one_k_point_ev": 1.681, "largest_force_left_ev_angstrom": 0.031, "structure_from_learned_potential": {"lattice_angstrom": [[9.567, 5.524, 0.0], [-9.567, 5.524, 0.0], [0.0, 0.0, 55.198]], "sites_fractional": [["Ga", 0.9992, 0.4992, 0.5005], ["Ga", 0.1671, 0.8376, 0.4988], ["Ga", 0.0055, 0.0019, 0.5096], ["Ga", 0.1782, 0.3332, 0.5092], ["Ga", 0.3273, 0.663, 0.5096], ["Ga", 0.3372, 0.1684, 0.5107], ["Ga", 0.5058, 0.5155, 0.5103], ["Ga", 0.6726, 0.838, 0.5072], ["Ga", 0.4979, 0.9935, 0.5094], ["Ga", 0.6644, 0.3385, 0.5105], ["Ga", 0.8448, 0.6671, 0.5109], ["Ga", 0.8328, 0.171, 0.5094], ["N", 0.1655, 0.6681, 0.4951], ["N", 0.3372, 0.0028, 0.4963], ["N", 0.1714, 0.1651, 0.4968], ["N", 0.3357, 0.5041, 0.4968], ["N", 0.4972, 0.8282, 0.4968], ["N", 0.5001, 0.3407, 0.4982], ["N", 0.6792, 0.6713, 0.4973], ["N", 0.8411, 0.009, 0.4968], ["N", 0.6629, 0.1682, 0.498], ["N", 0.8319, 0.4982, 0.4964], ["N", 0.9987, 0.834, 0.4958], ["N", 0.0065, 0.3349, 0.4973], ["Ga", 0.1689, 0.6663, 0.4591], ["Ga", 0.3379, 0.0047, 0.4605], ["Ga", 0.1676, 0.166, 0.4618], ["Ga", 0.3344, 0.5004, 0.4617], ["Ga", 0.4997, 0.8327, 0.4616], ["Ga", 0.4997, 0.3349, 0.4625], ["Ga", 0.6675, 0.6666, 0.462], ["Ga", 0.8346, 0.0013, 0.4616], ["Ga", 0.6663, 0.1673, 0.4622], ["Ga", 0.8298, 0.4997, 0.4607], ["Ga", 0.9957, 0.8333, 0.4603], ["Ga", 0.0009, 0.3301, 0.4609], ["N", 0.0, 0.5, 0.4497], ["N", 0.1667, 0.8333, 0.4497], ["N", 0.0, 0.0, 0.4497], ["N", 0.1667, 0.3333, 0.4497], ["N", 0.3333, 0.6667, 0.4497], ["N", 0.3333, 0.1667, 0.4497], ["N", 0.5, 0.5, 0.4497], ["N", 0.6667, 0.8333, 0.4497], ["N", 0.5, 0.0, 0.4497], ["N", 0.6667, 0.3333, 0.4497], ["N", 0.8333, 0.6667, 0.4497], ["N", 0.8333, 0.1667, 0.4497], ["Ga", 0.0, 0.5, 0.4142], ["Ga", 0.1667, 0.8333, 0.4142], ["Ga", 0.0, 0.0, 0.4142], ["Ga", 0.1667, 0.3333, 0.4142], ["Ga", 0.3333, 0.6667, 0.4142], ["Ga", 0.3333, 0.1667, 0.4142], ["Ga", 0.5, 0.5, 0.4142], ["Ga", 0.6667, 0.8333, 0.4142], ["Ga", 0.5, 0.0, 0.4142], ["Ga", 0.6667, 0.3333, 0.4142], ["Ga", 0.8333, 0.6667, 0.4142], ["Ga", 0.8333, 0.1667, 0.4142], ["N", 0.1667, 0.6667, 0.4026], ["N", 0.3333, 1.0, 0.4026], ["N", 0.1667, 0.1667, 0.4026], ["N", 0.3333, 0.5, 0.4026], ["N", 0.5, 0.8333, 0.4026], ["N", 0.5, 0.3333, 0.4026], ["N", 0.6667, 0.6667, 0.4026], ["N", 0.8333, 1.0, 0.4026], ["N", 0.6667, 0.1667, 0.4026], ["N", 0.8333, 0.5, 0.4026], ["N", 0.0, 0.8333, 0.4026], ["N", 1.0, 0.3333, 0.4026], ["Ga", 0.1667, 0.6667, 0.3672], ["Ga", 0.3333, 1.0, 0.3672], ["Ga", 0.1667, 0.1667, 0.3672], ["Ga", 0.3333, 0.5, 0.3672], ["Ga", 0.5, 0.8333, 0.3672], ["Ga", 0.5, 0.3333, 0.3672], ["Ga", 0.6667, 0.6667, 0.3672], ["Ga", 0.8333, 1.0, 0.3672], ["Ga", 0.6667, 0.1667, 0.3672], ["Ga", 0.8333, 0.5, 0.3672], ["Ga", 0.0, 0.8333, 0.3672], ["Ga", 1.0, 0.3333, 0.3672], ["N", 0.0, 0.5, 0.3556], ["N", 0.1667, 0.8333, 0.3556], ["N", 0.0, 0.0, 0.3556], ["N", 0.1667, 0.3333, 0.3556], ["N", 0.3333, 0.6667, 0.3556], ["N", 0.3333, 0.1667, 0.3556], ["N", 0.5, 0.5, 0.3556], ["N", 0.6667, 0.8333, 0.3556], ["N", 0.5, 0.0, 0.3556], ["N", 0.6667, 0.3333, 0.3556], ["N", 0.8333, 0.6667, 0.3556], ["N", 0.8333, 0.1667, 0.3556], ["Ga", 0.0, 0.5, 0.3201], ["Ga", 0.1667, 0.8333, 0.3201], ["Ga", 0.0, 0.0, 0.3201], ["Ga", 0.1667, 0.3333, 0.3201], ["Ga", 0.3333, 0.6667, 0.3201], ["Ga", 0.3333, 0.1667, 0.3201], ["Ga", 0.5, 0.5, 0.3201], ["Ga", 0.6667, 0.8333, 0.3201], ["Ga", 0.5, 0.0, 0.3201], ["Ga", 0.6667, 0.3333, 0.3201], ["Ga", 0.8333, 0.6667, 0.3201], ["Ga", 0.8333, 0.1667, 0.3201], ["N", 0.1667, 0.6667, 0.3085], ["N", 0.3333, 1.0, 0.3085], ["N", 0.1667, 0.1667, 0.3085], ["N", 0.3333, 0.5, 0.3085], ["N", 0.5, 0.8333, 0.3085], ["N", 0.5, 0.3333, 0.3085], ["N", 0.6667, 0.6667, 0.3085], ["N", 0.8333, 1.0, 0.3085], ["N", 0.6667, 0.1667, 0.3085], ["N", 0.8333, 0.5, 0.3085], ["N", 0.0, 0.8333, 0.3085], ["N", 1.0, 0.3333, 0.3085], ["H", 0.3333, 1.0, 0.29], ["H", 0.1667, 0.1667, 0.29], ["H", 0.3333, 0.5, 0.29], ["H", 0.5, 0.8333, 0.29], ["H", 0.6667, 0.6667, 0.29], ["H", 0.6667, 0.1667, 0.29], ["H", 0.8333, 0.5, 0.29], ["H", 0.0, 0.8333, 0.29], ["H", 1.0, 0.3333, 0.29], ["Ga", 0.0088, 0.509, 0.9987], ["Ga", 0.1644, 0.8307, 0.008], ["Ga", 0.0049, 0.9962, 0.9959], ["Ga", 0.1536, 0.3192, 0.998], ["Ga", 0.3411, 0.6632, 0.9977], ["Ga", 0.341, 0.1743, 0.0001], ["Ga", 0.4958, 0.4993, 0.0086], ["Ga", 0.6686, 0.8369, 0.9966], ["Ga", 0.4879, 0.991, 0.9992], ["Ga", 0.6711, 0.3494, 0.0005], ["Ga", 0.8189, 0.6403, 0.9998], ["Ga", 0.8256, 0.1823, 0.9976], ["N", 0.1785, 0.6696, 0.012], ["N", 0.3292, 0.0021, 0.0127], ["N", 0.1664, 0.1604, 0.011], ["N", 0.3231, 0.49, 0.0119], ["N", 0.5032, 0.8321, 0.011], ["N", 0.5035, 0.3371, 0.0142], ["N", 0.6669, 0.6694, 0.0111], ["N", 0.8373, 0.0082, 0.008], ["N", 0.653, 0.1672, 0.0106], ["N", 0.8438, 0.497, 0.0142], ["N", 0.9884, 0.8205, 0.0101], ["N", 0.9984, 0.3371, 0.0109], ["Ga", 0.1678, 0.6638, 0.0476], ["Ga", 0.3357, 0.0027, 0.048], ["Ga", 0.1663, 0.1659, 0.0462], ["Ga", 0.3286, 0.4984, 0.0475], ["Ga", 0.5007, 0.8329, 0.0462], ["Ga", 0.5007, 0.3315, 0.0488], ["Ga", 0.6694, 0.6704, 0.0475], ["Ga", 0.8344, 0.0023, 0.0449], ["Ga", 0.6654, 0.1667, 0.0462], ["Ga", 0.835, 0.4994, 0.0481], ["Ga", 0.9961, 0.8327, 0.047], ["Ga", 0.9991, 0.3335, 0.0462], ["N", 0.0, 0.5, 0.0586], ["N", 0.1667, 0.8333, 0.0586], ["N", 0.0, 0.0, 0.0586], ["N", 0.1667, 0.3333, 0.0586], ["N", 0.3333, 0.6667, 0.0586], ["N", 0.3333, 0.1667, 0.0586], ["N", 0.5, 0.5, 0.0586], ["N", 0.6667, 0.8333, 0.0586], ["N", 0.5, 0.0, 0.0586], ["N", 0.6667, 0.3333, 0.0586], ["N", 0.8333, 0.6667, 0.0586], ["N", 0.8333, 0.1667, 0.0586], ["Ga", 0.0, 0.5, 0.0941], ["Ga", 0.1667, 0.8333, 0.0941], ["Ga", 0.0, 0.0, 0.0941], ["Ga", 0.1667, 0.3333, 0.0941], ["Ga", 0.3333, 0.6667, 0.0941], ["Ga", 0.3333, 0.1667, 0.0941], ["Ga", 0.5, 0.5, 0.0941], ["Ga", 0.6667, 0.8333, 0.0941], ["Ga", 0.5, 0.0, 0.0941], ["Ga", 0.6667, 0.3333, 0.0941], ["Ga", 0.8333, 0.6667, 0.0941], ["Ga", 0.8333, 0.1667, 0.0941], ["N", 0.1667, 0.6667, 0.1057], ["N", 0.3333, 1.0, 0.1057], ["N", 0.1667, 0.1667, 0.1057], ["N", 0.3333, 0.5, 0.1057], ["N", 0.5, 0.8333, 0.1057], ["N", 0.5, 0.3333, 0.1057], ["N", 0.6667, 0.6667, 0.1057], ["N", 0.8333, 1.0, 0.1057], ["N", 0.6667, 0.1667, 0.1057], ["N", 0.8333, 0.5, 0.1057], ["N", 0.0, 0.8333, 0.1057], ["N", 1.0, 0.3333, 0.1057], ["Ga", 0.1667, 0.6667, 0.1412], ["Ga", 0.3333, 1.0, 0.1412], ["Ga", 0.1667, 0.1667, 0.1412], ["Ga", 0.3333, 0.5, 0.1412], ["Ga", 0.5, 0.8333, 0.1412], ["Ga", 0.5, 0.3333, 0.1412], ["Ga", 0.6667, 0.6667, 0.1412], ["Ga", 0.8333, 1.0, 0.1412], ["Ga", 0.6667, 0.1667, 0.1412], ["Ga", 0.8333, 0.5, 0.1412], ["Ga", 0.0, 0.8333, 0.1412], ["Ga", 1.0, 0.3333, 0.1412], ["N", 0.0, 0.5, 0.1528], ["N", 0.1667, 0.8333, 0.1528], ["N", 0.0, 0.0, 0.1528], ["N", 0.1667, 0.3333, 0.1528], ["N", 0.3333, 0.6667, 0.1528], ["N", 0.3333, 0.1667, 0.1528], ["N", 0.5, 0.5, 0.1528], ["N", 0.6667, 0.8333, 0.1528], ["N", 0.5, 0.0, 0.1528], ["N", 0.6667, 0.3333, 0.1528], ["N", 0.8333, 0.6667, 0.1528], ["N", 0.8333, 0.1667, 0.1528], ["Ga", 0.0, 0.5, 0.1882], ["Ga", 0.1667, 0.8333, 0.1882], ["Ga", 0.0, 0.0, 0.1882], ["Ga", 0.1667, 0.3333, 0.1882], ["Ga", 0.3333, 0.6667, 0.1882], ["Ga", 0.3333, 0.1667, 0.1882], ["Ga", 0.5, 0.5, 0.1882], ["Ga", 0.6667, 0.8333, 0.1882], ["Ga", 0.5, 0.0, 0.1882], ["Ga", 0.6667, 0.3333, 0.1882], ["Ga", 0.8333, 0.6667, 0.1882], ["Ga", 0.8333, 0.1667, 0.1882], ["N", 0.1667, 0.6667, 0.1998], ["N", 0.3333, 1.0, 0.1998], ["N", 0.1667, 0.1667, 0.1998], ["N", 0.3333, 0.5, 0.1998], ["N", 0.5, 0.8333, 0.1998], ["N", 0.5, 0.3333, 0.1998], ["N", 0.6667, 0.6667, 0.1998], ["N", 0.8333, 1.0, 0.1998], ["N", 0.6667, 0.1667, 0.1998], ["N", 0.8333, 0.5, 0.1998], ["N", 0.0, 0.8333, 0.1998], ["N", 1.0, 0.3333, 0.1998], ["H", 0.3333, 1.0, 0.2183], ["H", 0.1667, 0.1667, 0.2183], ["H", 0.3333, 0.5, 0.2183], ["H", 0.5, 0.8333, 0.2183], ["H", 0.6667, 0.6667, 0.2183], ["H", 0.6667, 0.1667, 0.2183], ["H", 0.8333, 0.5, 0.2183], ["H", 0.0, 0.8333, 0.2183], ["H", 1.0, 0.3333, 0.2183], ["O", 0.7066, 0.1168, 0.7515], ["Ba", 0.5004, 0.7494, 0.7335], ["Ca", 0.2218, 0.1719, 0.9461], ["O", 0.8373, 0.036, 0.6998], ["Ba", 0.537, 0.5153, 0.9477], ["O", 0.6757, 0.6678, 0.7247], ["Ca", 0.4177, 0.2101, 0.6824], ["Ba", 0.4089, 0.5295, 0.674], ["O", 0.8351, 0.1978, 0.5423], ["O", 0.7267, 0.8732, 0.5897], ["O", 0.5348, 0.2979, 0.7758], ["O", 0.0059, 0.187, 0.5886], ["Ba", 0.7345, 0.2549, 0.8906], ["Ca", 0.1801, 0.1601, 0.5647], ["Ca", 0.4322, 0.2687, 0.9011], ["O", 0.552, 0.1108, 0.6978], ["O", 0.4041, 0.7546, 0.6919], ["Ba", 0.2439, 0.1373, 0.7849], ["O", 0.3347, 0.9433, 0.7407], ["O", 0.6856, 0.86, 0.5395], ["O", 0.6298, 0.3465, 0.9226], ["O", 0.3496, 0.2765, 0.5958], ["Ba", 0.5665, 0.3362, 0.6207], ["Ca", 0.4828, 0.8249, 0.9428], ["O", 0.1803, 0.1873, 0.6788], ["Ca", 0.0861, 0.9493, 0.6714], ["O", 0.6718, 0.8326, 0.9633], ["Ba", 0.8513, 0.0566, 0.9444], ["O", 0.4733, 0.9663, 0.5421], ["O", 0.7578, 0.1872, 0.8115], ["Ca", 0.6325, 0.1658, 0.5591], ["Ba", 0.1758, 0.2398, 0.7252], ["O", 0.9561, 0.4495, 0.9101], ["O", 0.4863, 0.1814, 0.8686], ["O", 0.2149, 0.4578, 0.6387], ["Ca", 0.5712, 0.4547, 0.7447], ["Ca", 0.7304, 0.7122, 0.5602], ["O", 0.123, 0.5175, 0.8485], ["O", 0.9424, 0.3762, 0.6878], ["Ca", 0.2046, 0.5344, 0.7664], ["Ba", 0.1468, 0.191, 0.6258], ["O", 0.3984, 0.717, 0.7816], ["O", 0.3649, 0.6296, 0.9664], ["O", 0.3318, 0.3675, 0.9221], ["O", 0.2885, 0.7409, 0.9167], ["O", 0.3716, 0.8126, 0.5932], ["Ba", 0.2241, 0.0355, 0.851], ["Ba", 0.5751, 0.2386, 0.8221], ["O", 0.8673, 0.1444, 0.6418], ["Ba", 0.6339, 0.9417, 0.6672], ["O", 0.3164, 0.0596, 0.9207], ["Ba", 0.8706, 0.073, 0.7784], ["Ba", 0.2087, 0.8258, 0.5602], ["Ca", 0.4818, 0.3714, 0.561], ["O", 0.0271, 0.5687, 0.9674], ["Ca", 0.987, 0.2093, 0.6755], ["Ca", 0.3493, 0.9186, 0.6987], ["Ca", 0.779, 0.7646, 0.62], ["O", 0.7902, 0.2213, 0.9661], ["Ba", 0.2008, 0.8125, 0.6256], ["Ba", 0.97, 0.4157, 0.6321], ["O", 0.2794, 0.5055, 0.7301], ["Ba", 0.017, 0.2892, 0.8271], ["O", 0.0323, 0.5903, 0.5962], ["Ba", 0.7717, 0.5348, 0.6941], ["Ba", 0.8324, 0.38, 0.7699], ["O", 0.2328, 0.8242, 0.8656], ["Ba", 0.2678, 0.7285, 0.8266], ["Ca", 0.3931, 0.9475, 0.8951], ["O", 0.6082, 0.0316, 0.9176], ["O", 0.2951, 0.9839, 0.6635], ["Ca", 0.5245, 0.1433, 0.9457], ["O", 0.0588, 0.6057, 0.7529], ["O", 0.7376, 0.2685, 0.5954], ["O", 0.7155, 0.4945, 0.9753], ["O", 0.423, 0.9446, 0.968], ["O", 0.6826, 0.5609, 0.5937], ["O", 0.6693, 0.3622, 0.5437], ["Ba", 0.1648, 0.8245, 0.9467], ["O", 0.1941, 0.3257, 0.5417], ["O", 0.8897, 0.6631, 0.5429], ["Ca", 0.7666, 0.2045, 0.7128], ["Ca", 0.4885, 0.7921, 0.5592], ["O", 0.2734, 0.6551, 0.5413], ["O", 0.0516, 0.3182, 0.7792], ["O", 0.004, 0.8761, 0.6338], ["Ca", 0.1275, 0.6144, 0.8844], ["Ca", 0.8736, 0.8787, 0.7206], ["O", 0.5872, 0.7215, 0.6436], ["O", 0.7231, 0.3858, 0.7296], ["Ca", 0.7873, 0.0916, 0.6057], ["O", 0.111, 0.2736, 0.9663], ["O", 0.0158, 0.9838, 0.5423], ["O", 0.5628, 0.4086, 0.6641], ["O", 0.5213, 0.5618, 0.5428], ["O", 0.0249, 0.9859, 0.7522], ["O", 0.3509, 0.1565, 0.5435], ["Ca", 0.5156, 0.1703, 0.7374], ["Ba", 0.1725, 0.4741, 0.9363], ["Ca", 0.104, 0.8271, 0.7444], ["Ca", 0.8286, 0.5033, 0.575], ["Ba", 0.4176, 0.6179, 0.6099], ["Ba", 0.1231, 0.5836, 0.7084], ["O", 0.0218, 0.8037, 0.7048], ["O", 0.0332, 0.9745, 0.9637], ["Ca", 0.835, 0.4281, 0.9456], ["Ca", 0.8633, 0.0282, 0.5588], ["Ba", 0.4841, 0.9657, 0.7803], ["O", 0.4105, 0.2842, 0.7215], ["Ba", 0.0585, 0.4077, 0.5635], ["O", 0.3382, 0.012, 0.8124], ["O", 0.4034, 0.2251, 0.9692], ["O", 0.1176, 0.1308, 0.8211]]}, "structure_after_r2scan": {"lattice_angstrom": [[9.567, 5.524, 0.0], [-9.567, 5.524, 0.0], [0.0, 0.0, 55.198]], "sites_fractional": [["Ga", 0.9988, 0.4992, 0.5014], ["Ga", 0.1656, 0.8359, 0.4992], ["Ga", 0.0032, 0.0002, 0.5096], ["Ga", 0.1751, 0.3326, 0.5095], ["Ga", 0.3275, 0.6617, 0.51], ["Ga", 0.3349, 0.1668, 0.5108], ["Ga", 0.5027, 0.5106, 0.5099], ["Ga", 0.6689, 0.8347, 0.5071], ["Ga", 0.4971, 0.9915, 0.5092], ["Ga", 0.6631, 0.3372, 0.5104], ["Ga", 0.8423, 0.6652, 0.5111], ["Ga", 0.8308, 0.1693, 0.5093], ["N", 0.1653, 0.6671, 0.4951], ["N", 0.3357, 0.0014, 0.4964], ["N", 0.1694, 0.1644, 0.4969], ["N", 0.3337, 0.5022, 0.4967], ["N", 0.4955, 0.8268, 0.4964], ["N", 0.4982, 0.3375, 0.4979], ["N", 0.6766, 0.6686, 0.4972], ["N", 0.8383, 0.0065, 0.4969], ["N", 0.6616, 0.1669, 0.4978], ["N", 0.8312, 0.4973, 0.4964], ["N", 0.9972, 0.8324, 0.4959], ["N", 0.004, 0.3338, 0.4972], ["Ga", 0.1687, 0.666, 0.4595], ["Ga", 0.3375, 0.0045, 0.4607], ["Ga", 0.1674, 0.1662, 0.462], ["Ga", 0.334, 0.5002, 0.4619], ["Ga", 0.4993, 0.8323, 0.4616], ["Ga", 0.4993, 0.3344, 0.4625], ["Ga", 0.6674, 0.6662, 0.4621], ["Ga", 0.8343, 0.0011, 0.4618], ["Ga", 0.666, 0.1672, 0.4623], ["Ga", 0.83, 0.4996, 0.4609], ["Ga", 0.9956, 0.8332, 0.4606], ["Ga", 0.0008, 0.3304, 0.4611], ["N", 0.0, 0.5, 0.4497], ["N", 0.1667, 0.8333, 0.4497], ["N", 0.0, 0.0, 0.4497], ["N", 0.1667, 0.3333, 0.4497], ["N", 0.3333, 0.6667, 0.4497], ["N", 0.3333, 0.1667, 0.4497], ["N", 0.5, 0.5, 0.4497], ["N", 0.6667, 0.8333, 0.4497], ["N", 0.5, 0.0, 0.4497], ["N", 0.6667, 0.3333, 0.4497], ["N", 0.8333, 0.6667, 0.4497], ["N", 0.8333, 0.1667, 0.4497], ["Ga", 0.0, 0.5, 0.4142], ["Ga", 0.1667, 0.8333, 0.4142], ["Ga", 0.0, 0.0, 0.4142], ["Ga", 0.1667, 0.3333, 0.4142], ["Ga", 0.3333, 0.6667, 0.4142], ["Ga", 0.3333, 0.1667, 0.4142], ["Ga", 0.5, 0.5, 0.4142], ["Ga", 0.6667, 0.8333, 0.4142], ["Ga", 0.5, 0.0, 0.4142], ["Ga", 0.6667, 0.3333, 0.4142], ["Ga", 0.8333, 0.6667, 0.4142], ["Ga", 0.8333, 0.1667, 0.4142], ["N", 0.1667, 0.6667, 0.4026], ["N", 0.3333, 1.0, 0.4026], ["N", 0.1667, 0.1667, 0.4026], ["N", 0.3333, 0.5, 0.4026], ["N", 0.5, 0.8333, 0.4026], ["N", 0.5, 0.3333, 0.4026], ["N", 0.6667, 0.6667, 0.4026], ["N", 0.8333, 1.0, 0.4026], ["N", 0.6667, 0.1667, 0.4026], ["N", 0.8333, 0.5, 0.4026], ["N", 0.0, 0.8333, 0.4026], ["N", 1.0, 0.3333, 0.4026], ["Ga", 0.1667, 0.6667, 0.3672], ["Ga", 0.3333, 1.0, 0.3672], ["Ga", 0.1667, 0.1667, 0.3672], ["Ga", 0.3333, 0.5, 0.3672], ["Ga", 0.5, 0.8333, 0.3672], ["Ga", 0.5, 0.3333, 0.3672], ["Ga", 0.6667, 0.6667, 0.3672], ["Ga", 0.8333, 1.0, 0.3672], ["Ga", 0.6667, 0.1667, 0.3672], ["Ga", 0.8333, 0.5, 0.3672], ["Ga", 0.0, 0.8333, 0.3672], ["Ga", 1.0, 0.3333, 0.3672], ["N", 0.0, 0.5, 0.3556], ["N", 0.1667, 0.8333, 0.3556], ["N", 0.0, 0.0, 0.3556], ["N", 0.1667, 0.3333, 0.3556], ["N", 0.3333, 0.6667, 0.3556], ["N", 0.3333, 0.1667, 0.3556], ["N", 0.5, 0.5, 0.3556], ["N", 0.6667, 0.8333, 0.3556], ["N", 0.5, 0.0, 0.3556], ["N", 0.6667, 0.3333, 0.3556], ["N", 0.8333, 0.6667, 0.3556], ["N", 0.8333, 0.1667, 0.3556], ["Ga", 0.0, 0.5, 0.3201], ["Ga", 0.1667, 0.8333, 0.3201], ["Ga", 0.0, 0.0, 0.3201], ["Ga", 0.1667, 0.3333, 0.3201], ["Ga", 0.3333, 0.6667, 0.3201], ["Ga", 0.3333, 0.1667, 0.3201], ["Ga", 0.5, 0.5, 0.3201], ["Ga", 0.6667, 0.8333, 0.3201], ["Ga", 0.5, 0.0, 0.3201], ["Ga", 0.6667, 0.3333, 0.3201], ["Ga", 0.8333, 0.6667, 0.3201], ["Ga", 0.8333, 0.1667, 0.3201], ["N", 0.1667, 0.6667, 0.3085], ["N", 0.3333, 1.0, 0.3085], ["N", 0.1667, 0.1667, 0.3085], ["N", 0.3333, 0.5, 0.3085], ["N", 0.5, 0.8333, 0.3085], ["N", 0.5, 0.3333, 0.3085], ["N", 0.6667, 0.6667, 0.3085], ["N", 0.8333, 1.0, 0.3085], ["N", 0.6667, 0.1667, 0.3085], ["N", 0.8333, 0.5, 0.3085], ["N", 0.0, 0.8333, 0.3085], ["N", 1.0, 0.3333, 0.3085], ["H", 0.3333, 1.0, 0.29], ["H", 0.1667, 0.1667, 0.29], ["H", 0.3333, 0.5, 0.29], ["H", 0.5, 0.8333, 0.29], ["H", 0.6667, 0.6667, 0.29], ["H", 0.6667, 0.1667, 0.29], ["H", 0.8333, 0.5, 0.29], ["H", 0.0, 0.8333, 0.29], ["H", 1.0, 0.3333, 0.29], ["Ga", 0.0074, 0.5074, 0.9987], ["Ga", 0.1651, 0.8311, 0.0074], ["Ga", 0.0032, 0.9956, 0.996], ["Ga", 0.1536, 0.3187, 0.9982], ["Ga", 0.3408, 0.6623, 0.9976], ["Ga", 0.3406, 0.1739, 0.0], ["Ga", 0.4961, 0.4998, 0.008], ["Ga", 0.6683, 0.8369, 0.9966], ["Ga", 0.4875, 0.9901, 0.999], ["Ga", 0.6713, 0.3488, 0.0006], ["Ga", 0.8188, 0.6403, 0.9997], ["Ga", 0.8252, 0.1803, 0.9977], ["N", 0.1777, 0.6692, 0.0117], ["N", 0.3297, 0.0023, 0.0126], ["N", 0.1661, 0.1595, 0.0111], ["N", 0.3234, 0.4895, 0.0119], ["N", 0.5026, 0.8315, 0.011], ["N", 0.5034, 0.3371, 0.0139], ["N", 0.6673, 0.6695, 0.0111], ["N", 0.8368, 0.0079, 0.0082], ["N", 0.6529, 0.1668, 0.0106], ["N", 0.8432, 0.4971, 0.0142], ["N", 0.9889, 0.8204, 0.0102], ["N", 0.9979, 0.3361, 0.0109], ["Ga", 0.1678, 0.664, 0.0473], ["Ga", 0.3355, 0.0026, 0.0478], ["Ga", 0.1662, 0.1657, 0.0461], ["Ga", 0.3287, 0.4982, 0.0474], ["Ga", 0.5007, 0.833, 0.0461], ["Ga", 0.5006, 0.3318, 0.0485], ["Ga", 0.6692, 0.6704, 0.0473], ["Ga", 0.8343, 0.0023, 0.0449], ["Ga", 0.6651, 0.1666, 0.0462], ["Ga", 0.835, 0.4995, 0.0481], ["Ga", 0.9961, 0.8325, 0.0468], ["Ga", 0.9991, 0.3334, 0.0461], ["N", 0.0, 0.5, 0.0586], ["N", 0.1667, 0.8333, 0.0586], ["N", 0.0, 0.0, 0.0586], ["N", 0.1667, 0.3333, 0.0586], ["N", 0.3333, 0.6667, 0.0586], ["N", 0.3333, 0.1667, 0.0586], ["N", 0.5, 0.5, 0.0586], ["N", 0.6667, 0.8333, 0.0586], ["N", 0.5, 0.0, 0.0586], ["N", 0.6667, 0.3333, 0.0586], ["N", 0.8333, 0.6667, 0.0586], ["N", 0.8333, 0.1667, 0.0586], ["Ga", 0.0, 0.5, 0.0941], ["Ga", 0.1667, 0.8333, 0.0941], ["Ga", 0.0, 0.0, 0.0941], ["Ga", 0.1667, 0.3333, 0.0941], ["Ga", 0.3333, 0.6667, 0.0941], ["Ga", 0.3333, 0.1667, 0.0941], ["Ga", 0.5, 0.5, 0.0941], ["Ga", 0.6667, 0.8333, 0.0941], ["Ga", 0.5, 0.0, 0.0941], ["Ga", 0.6667, 0.3333, 0.0941], ["Ga", 0.8333, 0.6667, 0.0941], ["Ga", 0.8333, 0.1667, 0.0941], ["N", 0.1667, 0.6667, 0.1057], ["N", 0.3333, 1.0, 0.1057], ["N", 0.1667, 0.1667, 0.1057], ["N", 0.3333, 0.5, 0.1057], ["N", 0.5, 0.8333, 0.1057], ["N", 0.5, 0.3333, 0.1057], ["N", 0.6667, 0.6667, 0.1057], ["N", 0.8333, 1.0, 0.1057], ["N", 0.6667, 0.1667, 0.1057], ["N", 0.8333, 0.5, 0.1057], ["N", 0.0, 0.8333, 0.1057], ["N", 1.0, 0.3333, 0.1057], ["Ga", 0.1667, 0.6667, 0.1412], ["Ga", 0.3333, 1.0, 0.1412], ["Ga", 0.1667, 0.1667, 0.1412], ["Ga", 0.3333, 0.5, 0.1412], ["Ga", 0.5, 0.8333, 0.1412], ["Ga", 0.5, 0.3333, 0.1412], ["Ga", 0.6667, 0.6667, 0.1412], ["Ga", 0.8333, 1.0, 0.1412], ["Ga", 0.6667, 0.1667, 0.1412], ["Ga", 0.8333, 0.5, 0.1412], ["Ga", 0.0, 0.8333, 0.1412], ["Ga", 1.0, 0.3333, 0.1412], ["N", 0.0, 0.5, 0.1528], ["N", 0.1667, 0.8333, 0.1528], ["N", 0.0, 0.0, 0.1528], ["N", 0.1667, 0.3333, 0.1528], ["N", 0.3333, 0.6667, 0.1528], ["N", 0.3333, 0.1667, 0.1528], ["N", 0.5, 0.5, 0.1528], ["N", 0.6667, 0.8333, 0.1528], ["N", 0.5, 0.0, 0.1528], ["N", 0.6667, 0.3333, 0.1528], ["N", 0.8333, 0.6667, 0.1528], ["N", 0.8333, 0.1667, 0.1528], ["Ga", 0.0, 0.5, 0.1882], ["Ga", 0.1667, 0.8333, 0.1882], ["Ga", 0.0, 0.0, 0.1882], ["Ga", 0.1667, 0.3333, 0.1882], ["Ga", 0.3333, 0.6667, 0.1882], ["Ga", 0.3333, 0.1667, 0.1882], ["Ga", 0.5, 0.5, 0.1882], ["Ga", 0.6667, 0.8333, 0.1882], ["Ga", 0.5, 0.0, 0.1882], ["Ga", 0.6667, 0.3333, 0.1882], ["Ga", 0.8333, 0.6667, 0.1882], ["Ga", 0.8333, 0.1667, 0.1882], ["N", 0.1667, 0.6667, 0.1998], ["N", 0.3333, 1.0, 0.1998], ["N", 0.1667, 0.1667, 0.1998], ["N", 0.3333, 0.5, 0.1998], ["N", 0.5, 0.8333, 0.1998], ["N", 0.5, 0.3333, 0.1998], ["N", 0.6667, 0.6667, 0.1998], ["N", 0.8333, 1.0, 0.1998], ["N", 0.6667, 0.1667, 0.1998], ["N", 0.8333, 0.5, 0.1998], ["N", 0.0, 0.8333, 0.1998], ["N", 1.0, 0.3333, 0.1998], ["H", 0.3333, 1.0, 0.2183], ["H", 0.1667, 0.1667, 0.2183], ["H", 0.3333, 0.5, 0.2183], ["H", 0.5, 0.8333, 0.2183], ["H", 0.6667, 0.6667, 0.2183], ["H", 0.6667, 0.1667, 0.2183], ["H", 0.8333, 0.5, 0.2183], ["H", 0.0, 0.8333, 0.2183], ["H", 1.0, 0.3333, 0.2183], ["O", 0.6549, 0.0584, 0.7515], ["Ba", 0.4532, 0.6992, 0.7339], ["Ca", 0.2136, 0.1629, 0.946], ["O", 0.7861, 0.9791, 0.6995], ["Ba", 0.5275, 0.4964, 0.9471], ["O", 0.624, 0.6112, 0.7244], ["Ca", 0.3686, 0.1573, 0.6823], ["Ba", 0.367, 0.4828, 0.6743], ["O", 0.8291, 0.1918, 0.5421], ["O", 0.6959, 0.858, 0.5886], ["O", 0.4803, 0.2409, 0.7759], ["O", 0.9841, 0.1706, 0.5886], ["Ba", 0.7252, 0.2439, 0.89], ["Ca", 0.1698, 0.1598, 0.5648], ["Ca", 0.4189, 0.2542, 0.8998], ["O", 0.5032, 0.0567, 0.6976], ["O", 0.3594, 0.7036, 0.6924], ["Ba", 0.194, 0.0926, 0.7861], ["O", 0.2864, 0.8841, 0.7406], ["O", 0.6741, 0.8485, 0.5392], ["O", 0.6178, 0.3381, 0.9221], ["O", 0.3294, 0.2732, 0.5961], ["Ba", 0.5431, 0.3215, 0.6209], ["Ca", 0.4784, 0.8192, 0.9428], ["O", 0.1326, 0.1364, 0.6786], ["Ca", 0.0366, 0.8992, 0.6717], ["O", 0.6706, 0.8357, 0.9635], ["Ba", 0.847, 0.0562, 0.9439], ["O", 0.4723, 0.9642, 0.5418], ["O", 0.7151, 0.1426, 0.8105], ["Ca", 0.6274, 0.1626, 0.5588], ["Ba", 0.125, 0.1859, 0.7259], ["O", 0.9428, 0.429, 0.9115], ["O", 0.4655, 0.1509, 0.8691], ["O", 0.1783, 0.4159, 0.6392], ["Ca", 0.5163, 0.3978, 0.7443], ["Ca", 0.7156, 0.6991, 0.56], ["O", 0.067, 0.48, 0.8495], ["O", 0.8963, 0.3236, 0.6885], ["Ca", 0.1582, 0.4834, 0.7677], ["Ba", 0.1134, 0.1554, 0.6265], ["O", 0.3404, 0.667, 0.7851], ["O", 0.3635, 0.6249, 0.9665], ["O", 0.3203, 0.3528, 0.9213], ["O", 0.2795, 0.7309, 0.9175], ["O", 0.345, 0.8056, 0.5922], ["Ba", 0.1896, 0.0034, 0.8522], ["Ba", 0.5326, 0.1929, 0.8218], ["O", 0.8271, 0.1054, 0.6418], ["Ba", 0.5823, 0.8939, 0.6667], ["O", 0.3067, 0.0491, 0.9207], ["Ba", 0.8198, 0.0184, 0.7785], ["Ba", 0.2145, 0.838, 0.5583], ["Ca", 0.4777, 0.3661, 0.5624], ["O", 0.0218, 0.5603, 0.9671], ["Ca", 0.9372, 0.1537, 0.6761], ["Ca", 0.3001, 0.8645, 0.6988], ["Ca", 0.7392, 0.7432, 0.6193], ["O", 0.7877, 0.2158, 0.9663], ["Ba", 0.1608, 0.7847, 0.6242], ["Ba", 0.9366, 0.381, 0.635], ["O", 0.236, 0.4546, 0.7317], ["Ba", 0.9756, 0.2509, 0.8265], ["O", 0.007, 0.556, 0.5993], ["Ba", 0.7263, 0.4802, 0.6949], ["Ba", 0.7823, 0.3253, 0.7696], ["O", 0.2067, 0.7973, 0.8669], ["Ba", 0.218, 0.692, 0.8264], ["Ca", 0.3793, 0.9321, 0.894], ["O", 0.5994, 0.0234, 0.9175], ["O", 0.2441, 0.9302, 0.6641], ["Ca", 0.5131, 0.1332, 0.9446], ["O", 0.0103, 0.5522, 0.7535], ["O", 0.7159, 0.255, 0.5956], ["O", 0.7144, 0.4932, 0.9752], ["O", 0.4182, 0.9395, 0.9681], ["O", 0.6616, 0.545, 0.5926], ["O", 0.6644, 0.3579, 0.5435], ["Ba", 0.1577, 0.8151, 0.9462], ["O", 0.184, 0.3247, 0.5419], ["O", 0.8822, 0.658, 0.5432], ["Ca", 0.7168, 0.1481, 0.713], ["Ca", 0.4842, 0.7909, 0.5616], ["O", 0.2726, 0.655, 0.5414], ["O", 0.0079, 0.262, 0.7789], ["O", 0.965, 0.851, 0.6328], ["Ca", 0.1043, 0.5894, 0.885], ["Ca", 0.822, 0.8218, 0.7206], ["O", 0.5394, 0.6749, 0.6419], ["O", 0.6697, 0.328, 0.73], ["Ca", 0.7607, 0.074, 0.6053], ["O", 0.1121, 0.2718, 0.9665], ["O", 0.009, 0.9815, 0.5422], ["O", 0.5162, 0.359, 0.6644], ["O", 0.513, 0.5477, 0.5423], ["O", 0.9752, 0.9326, 0.7525], ["O", 0.3426, 0.1523, 0.5436], ["Ca", 0.4636, 0.1141, 0.7372], ["Ba", 0.1678, 0.4682, 0.9365], ["Ca", 0.055, 0.7732, 0.7447], ["Ca", 0.8169, 0.4935, 0.5766], ["Ba", 0.3647, 0.5729, 0.6097], ["Ba", 0.079, 0.5304, 0.7096], ["O", 0.9717, 0.7481, 0.7049], ["O", 0.0261, 0.9698, 0.9638], ["Ca", 0.827, 0.418, 0.9458], ["Ca", 0.8501, 0.0177, 0.5587], ["Ba", 0.4349, 0.9166, 0.7803], ["O", 0.358, 0.2252, 0.7214], ["Ba", 0.0455, 0.4, 0.5651], ["O", 0.2917, 0.9673, 0.8134], ["O", 0.3987, 0.2219, 0.9688], ["O", 0.0751, 0.0899, 0.8234]]}, "definitions": "The barrier for holes is the channel's valence edge less the insulator's, and that for electrons is the insulator's conduction edge less the channel's. By our own rule, the glass's valence edge passes over one filled level for every 20 anions, which in oxides usually puts it 0.2 to 0.7 eV under the highest, and with nitrogen can put it further. Its conduction edge passes over up to as many empty levels that are spread over fewer than ten atoms.", "run_times": ["r²SCAN and HSE06 on the channel's crystal (4 atoms): 11 s on 16 vCPUs (Intel Xeon).", "melt, quench and vibrations of the glass with PET-MAD, 6 runs (100 atoms): 891 to 988 s each on 4 vCPUs (Intel Xeon).", "r²SCAN relaxation of the glass in the DFT code, 6 runs (100 atoms): 299 to 728 s each on 16 vCPUs (AMD EPYC, Intel Xeon).", "levels of the glass in the DFT code, once with HSE06 and twice with dielectric-dependent PBE0, 6 runs (100 atoms): 329 to 608 s each on 16 vCPUs (AMD EPYC, Intel Xeon).", "melt and quench of the insulator on the channel with PET-MAD, 10 runs (281 atoms): 590 to 2,289 s each on 16 vCPUs (AMD EPYC, Intel Xeon).", "r²SCAN relaxation of the stack in the DFT code, 10 runs (371 atoms): 544 to 1,800 s each on 16 vCPUs (AMD EPYC, Intel Xeon)."]}